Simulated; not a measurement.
{"formula": "Zr2Ni12P7", "space_group": "P-6", "property": "orbital make-up of the electronic states", "method": {"name": "r²SCAN, with Löwdin's projections of the states", "program": "our DFT code", "known_error": "In our tests on 61 crystals, our DFT code and VASP agreed within 0.05 eV on a centre and 1 point on a share nine times in ten, but another choice of orbitals often changes a share by 10 to 60% of itself, and typically moves a centre by 0.1 eV, or by 0.3 for an early metal's d and 0.7 for a metal's p."}, "notes": ["Our DFT code projects the states on free atoms' orbitals, made orthogonal by Löwdin's method, and our own script averages over energy, so counts and shares are approximate.", "A shell's centre is the mean energy of the middle 80% of its filled states, over all its element's atoms, and its marks are the means around their 10% and 90% points. Its count includes its share of the bonds, so a formally empty shell has one too.", "Energies are from the Fermi level, and states are counted down to −12 eV, or −17 for Zr 4d and P 3p. A shell may have gaps between its marks, so its centre is a mean and needn't be a level. Weight in a distant band can pull a mark far out, and the centre too.", "Densities of states are of both spins, and are converged to about 5%, except beside narrow peaks and in dips. Those at the Fermi level are averaged over about 0.1 eV, so beside a steep edge they take in its tail.", "The rest of the states lies in shells that aren't named, such as most elements' outer s, or in no orbital, as between the atoms. Most metals' empty p shells aren't projected on, so their neighbours' counts and shares take in part of that weight."], "values": {"filled_shells": {"Zr 4d": {"electrons_per_atom": 3.3, "centre_eV": -3.23, "lower_mark_eV": -8.7, "upper_mark_eV": -0.4}, "Ni 3d": {"electrons_per_atom": 8.8, "centre_eV": -2.61, "lower_mark_eV": -4.9, "upper_mark_eV": -1.0}, "P 3p": {"electrons_per_atom": 3.8, "centre_eV": -5.73, "lower_mark_eV": -7.7, "upper_mark_eV": -2.2}}, "states_at_the_fermi_level_per_eV_per_atom": 0.35, "mean_states_per_eV_per_atom_in_ranges_from_the_fermi_level": {"−1.5 to 0 eV": 0.75, "−0.3 to 0 eV": 0.59, "0 to 0.3 eV": 0.31, "0 to 1.5 eV": 0.4}, "shares_at_the_fermi_level_percent": {"Ni 3d": 60, "P 3p": 18, "Zr 4d": 16, "the rest": 6}, "states_at_the_fermi_level_per_eV_per_atom_of_its_element": {"Zr 4d": 0.6, "Ni 3d": 0.37, "P 3p": 0.19}}, "structure": {"cell": {"a": 8.934, "c": 3.571}, "sites": [["Zr", "1a", 0, 0, 0], ["Zr", "1d", "1/3", "2/3", 0.5], ["Ni", "3j", 0.1001, 0.395, 0], ["Ni", "3j", 0.3903, 0.214, 0], ["Ni", "3k", 0.0539, 0.7685, 0.5], ["Ni", "3k", 0.5392, 0.1144, 0.5], ["P", "1e", "2/3", "1/3", 0], ["P", "3j", 0.0791, 0.6276, 0], ["P", "3k", 0.2568, 0.0422, 0.5]], "relaxed_in": "r²SCAN", "starting_structure": "a measured one from the Crystallography Open Database"}, "ground_state": {"method": "r²SCAN", "program": "our DFT code", "energy_above_hull_meV_per_atom": 1, "magnetic_order": "none"}, "notes_on_the_results": {"notes": ["Within 1.5 eV of the Fermi level the density of states, per eV and atom and averaged over about 0.1 eV, is highest (1.61) at −1.05 eV. It stays above half of that from −1.23 to −0.83 eV. Within 1.5 eV of the Fermi level it is lowest (0.29) at +0.10 eV."]}, "run_times": {"this_property": ["Our DFT code, r²SCAN single point with density of states (21 atoms, 250 k-points, 1,458-point k-mesh for the density of states): 93 s on 16 vCPUs (AMD EPYC)."]}}